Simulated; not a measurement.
{"formula": "VCo3Zn2", "space_group": "Cmmm", "property": "relaxed structure and formation energy", "method": {"name": "r²SCAN", "program": "dft", "known_error": "On magnetic metals in our tests, it missed measured formation enthalpies by 0.08 eV per atom and volumes by 2% on average. Its competing phases and elements may have used any of our builds. Put on one zero, their energies agreed within 0.13 meV per atom in nine of ten, but about one magnetic run in fifty ended in another state."}, "notes": ["A learned potential took the relaxation's first steps, and DFT finished it. No distortion of lower symmetry was looked for, except any that an order of spins or orbitals brings, so the crystal may be unstable against one.", "The hull is built from a list of measured and predicted phases of these elements, in the same method. Most of those were relaxed by a learned potential and then loosely by DFT, which in a few left the potential's cell as it was.", "In our tests the cohesive energies of 22 transition metals missed by 0.4 eV per atom on average, and a compound carries its elements' errors in proportion.", "The states at the Fermi level are averaged over about 0.1 eV.", "A label such as Co1 counts that element's sites, in the structure's order.", "The formation energy is relative to bcc V, ferromagnetic fcc Co (lower in r²SCAN than its usual form) and hcp Zn.", "Our list of phases has no other structure of this formula, so none was compared.", "r²SCAN puts the magnetic metals Cr, Fe and Co too low in energy beside many of their compounds, so one that has been made can seem unstable, most of all where that element is among its competing phases. In our tests, the formation energies of CoSb, Co₂P, Zr₂Co, HfCo₂, FeGe, FeSi and Cr₃Si lay about 0.1 to 0.2 eV per atom above measured ones, but those of Pt's alloys with Cr or Fe (CrPt₃, FePt, FePt₃ and Fe₃Pt) lay about as far below.", "r²SCAN can give a metal moments that are too large, or that the real one lacks, and can choose the wrong order."], "values": {"formation_energy_eV_per_atom": -0.089, "energy_above_hull_meV_per_atom": 34, "cohesive_energy_eV_per_atom": 3.72, "band_gap_eV": 0.0, "states_at_fermi_level_per_eV_per_atom": 0.36, "unenhanced_sommerfeld_coefficient_mJ_per_K2_per_mol_of_atoms": 0.84, "density_g_per_cm3": 8.49, "volume_Å3_per_atom": 11.69, "magnetic_order": "antiferromagnetic", "kind_of_order_is_decided_in_this_method": true, "net_moment_μB_per_formula_unit": 0.0, "dimensions_of_bonding": 3, "is_polar": false, "nearest_neighbours_Å": {"V–Co": 2.41, "Co–Zn": 2.47}, "neighbours": {"V": "8 Co (2 at 2.41, 4 at 2.44 and 2 at 2.45 Å), 4 Zn (2 at 2.80 and 2 at 2.84 Å) and 2 V at 3.00 Å", "Co1": "2 V at 2.41 Å, 6 Zn (2 at 2.47, 2 at 2.48 and 2 at 2.49 Å) and 2 Co at 2.77 and 2.82 Å", "Co2": "3 V (2 at 2.44 and 1 at 2.45 Å), 5 Zn at 2.47 to 2.57 Å and 6 Co (1 at 2.66, 2 at 2.81 and 3 at 2.93 Å)", "Zn1": "8 Co (4 at 2.47 and 4 at 2.49 Å), 2 Zn at 2.80 Å and 4 V at 2.84 Å", "Zn2": "8 Co (4 at 2.48 and 4 at 2.57 Å) and 6 Zn (2 at 2.80 and 4 at 2.89 Å)", "Zn3": "8 Co (2 at 2.47, 2 at 2.49 and 4 at 2.51 Å), 2 V at 2.80 Å and 4 Zn at 2.89 Å"}, "lowest_mixture_of_other_formulas": [{"formula": "VCo2Zn", "space_group": "Fm-3m", "share_of_atoms": 0.667, "formation_energy_eV_per_atom": -0.155, "structure_is_from": "the Materials Project"}, {"formula": "Co2Zn3", "space_group": "P4_132", "share_of_atoms": 0.278, "formation_energy_eV_per_atom": -0.069, "structure_is_from": "our own calculations"}, {"formula": "Co", "share_of_atoms": 0.056}], "energy_above_that_mixture_meV_per_atom": 34}, "structure": {"cell": {"a": 4.086, "b": 12.275, "c": 5.594}, "sites": [["V", "4i", 0, 0.1607, 0], ["Co", "4k", 0, 0, 0.2478], ["Co", "8n", 0, 0.3284, 0.2381], ["Zn", "2b", 0.5, 0, 0], ["Zn", "2c", 0.5, 0, 0.5], ["Zn", "4j", 0, 0.1668, 0.5]], "relaxed_in": "r²SCAN", "before_relaxation": {"source": "a calculated one from the Alexandria database", "space_group": "Cmmm", "cell": {"a": 4.062, "b": 12.188, "c": 5.713}, "sites": [["V", "4i", 0, 0.1608, 0], ["Co", "4k", 0, 0, 0.248], ["Co", "8n", 0, 0.3283, 0.2346], ["Zn", "2b", 0.5, 0, 0], ["Zn", "2c", 0.5, 0, 0.5], ["Zn", "4j", 0, 0.1674, 0.5]]}}, "run_times": {"relaxation_and_ground_state": ["The learned potential PET-OMat, first guess at the structure, which DFT may not use (12 atoms): 9 s on 4 vCPUs (Intel Xeon).", "r²SCAN single point (12 atoms, 72 k-points, spin-polarised): 4.5 min on 4 vCPUs (AMD EPYC).", "r²SCAN single point, 4 runs (spin-polarised, light settings): from 86 s (12 atoms, 240 k-points) to 6.0 min (24 atoms, 135 k-points) on 16 vCPUs (AMD EPYC), summing to 13 min.", "r²SCAN relaxation, 3 runs (12 atoms, spin-polarised, 6 steps): from 19 s (270 k-points) to 36 s (320 k-points) on 16 vCPUs (AMD EPYC), summing to 90 s.", "r²SCAN single point, 16 runs (12 atoms, light settings): from 10 s (216 k-points) to 51 s (216 k-points, spin-polarised) on 4 vCPUs (AMD EPYC), summing to 6.0 min.", "r²SCAN single point, 29 runs (spin-polarised): from 9 s (12 atoms, 216 k-points, light settings) to 78 s (24 atoms, 144 k-points, light settings) on 16 vCPUs, summing to 12 min.", "r²SCAN single point, with its SCF unconverged (12 atoms, 216 k-points, spin-polarised, light settings): 2.8 min on 4 vCPUs (AMD EPYC).", "r²SCAN single point with band energies (12 atoms, 576 k-points, bands at 261 k-points, spin-polarised): 56 s on 16 vCPUs (AMD EPYC).", "Together these used 8.2 vCPU-hours."]}}